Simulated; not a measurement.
{"series": "AlH(acac)* → Al(acac)* + H* (acac is acetylacetonate, C5H7O2), on the clean faces of conductors", "what_changes": "the face", "about": "These values are gathered from the members' own records, and the series may have further members that aren't given here. A pair of members is compared in the methods that have both. The methods disagree on it if two put it in opposite orders, each by more than any stated margin, and it's otherwise too close to tell if one is within that margin. Signs are counted likewise. A percentage is null where the mean size is within the margin. Agreement between methods doesn't show that they're right.", "quantities": [{"quantity": "the reaction's energy, in eV", "methods_and_checks": ["Plane-wave PAW DFT. rev-vdW-DF2 made the structures and vibrations, from starts that learned potentials proposed, and r²SCAN+rVV10, optB88-vdW and RPBE are single points on those structures. optB88-vdW is close kin to rev-vdW-DF2, so their agreement shows little, and RPBE has no dispersion, so it binds large fragments too weakly. A star marks what is adsorbed. Each fragment is alone in its cell on a clean face, where a film that grows is crowded and rough. Energies are electronic, with no zero-point energy unless they say so. Against 9 binding energies of H, O and small molecules on Ru, Rh and Ir, derived from measurements, the mean absolute error was 0.33 eV (29% of the mean size) in rev-vdW-DF2, 0.49 (43%) in r²SCAN+rVV10, 0.33 (29%) in optB88-vdW and 0.29 (25%) in RPBE. In rev-vdW-DF2, all of them were too strong. RPBE's error is mostly that of NH₃ and two alkanes, which it binds too weakly or not at all. In rev-vdW-DF2, 7 differences between them of over 0.2 eV (0.61 on average) were 25% off, and 100% had the right sign. So rev-vdW-DF2 missed our pass mark (0.2 eV and 25%, with differences under 50% off and 85% right in sign). Trends between faces are barely tested. No measured case had a halogen, a precursor or a large ligand, or was on Mo or a compound. In all 26 whole reactions that were checked against tabulated enthalpies (of metal halides, carbonyls and RuO₄), all four methods put the way from the gaseous precursor to the film too far uphill, by a mean 1.6 to 1.9 eV a molecule (47% to 57% of the mean size). Their spread doesn't show this error, and how it's shared among the steps is unknown."], "members": [{"member": "Al₃Sc(111)", "rev-vdW-DF2": -0.01, "r²SCAN+rVV10": -0.07, "optB88-vdW": 0.02, "RPBE": -0.03}, {"member": "Co(0001)", "rev-vdW-DF2": -0.11, "r²SCAN+rVV10": -0.14, "optB88-vdW": -0.08, "RPBE": -0.1}, {"member": "CoAl(110)", "rev-vdW-DF2": -0.08, "r²SCAN+rVV10": -0.04, "optB88-vdW": -0.06, "RPBE": -0.09}, {"member": "Cu(111)", "rev-vdW-DF2": -0.03, "r²SCAN+rVV10": -0.03, "optB88-vdW": 0.01, "RPBE": -0.12}, {"member": "Ir(111)", "rev-vdW-DF2": 0.07, "r²SCAN+rVV10": 0.11, "optB88-vdW": 0.06, "RPBE": 0.06}, {"member": "IrAl(110)", "note": "AlH(acac)* is 0.52 eV higher in rev-vdW-DF2 in the lowest pose found with no bond past the usual limit.", "rev-vdW-DF2": -0.04, "r²SCAN+rVV10": 0.0, "optB88-vdW": -0.04, "RPBE": -0.04}, {"member": "Mo(110)", "rev-vdW-DF2": -0.3, "r²SCAN+rVV10": -0.31, "optB88-vdW": -0.24, "RPBE": -0.2}, {"member": "Ni(111)", "rev-vdW-DF2": -0.19, "r²SCAN+rVV10": -0.12, "optB88-vdW": -0.16, "RPBE": -0.2}, {"member": "NiAl(100)", "rev-vdW-DF2": 0.25, "r²SCAN+rVV10": 0.31, "optB88-vdW": 0.29, "RPBE": 0.3}, {"member": "NiAl(110)", "rev-vdW-DF2": -0.06, "r²SCAN+rVV10": -0.1, "optB88-vdW": -0.01, "RPBE": -0.07}, {"member": "Ni₂Al₃(10-11)", "rev-vdW-DF2": 0.29, "r²SCAN+rVV10": 0.41, "optB88-vdW": 0.28, "RPBE": 0.35}, {"member": "Pt(111)", "note": "AlH(acac)* has a pose 0.86 eV lower in rev-vdW-DF2 that counts as broken, though its Al–H distance is only 2.22 Å, so its energy depends on where a bond is taken to end.", "rev-vdW-DF2": -0.96, "r²SCAN+rVV10": -1.0, "optB88-vdW": -0.89, "RPBE": -1.66}, {"member": "Rh(111)", "rev-vdW-DF2": 0.01, "r²SCAN+rVV10": 0.06, "optB88-vdW": 0.05, "RPBE": 0.02}, {"member": "RhAl(110)", "rev-vdW-DF2": -0.04, "r²SCAN+rVV10": 0.0, "optB88-vdW": -0.01, "RPBE": -0.01}, {"member": "Ru(0001)", "rev-vdW-DF2": -0.18, "r²SCAN+rVV10": -0.22, "optB88-vdW": -0.03, "RPBE": 0.92}, {"member": "RuAl(100)", "rev-vdW-DF2": 0.65, "r²SCAN+rVV10": 1.07, "optB88-vdW": 0.6, "RPBE": 0.62}, {"member": "RuAl(110)", "rev-vdW-DF2": 0.19, "r²SCAN+rVV10": 0.2, "optB88-vdW": 0.22, "RPBE": 0.17}, {"member": "η₂-CuAl(001)", "rev-vdW-DF2": 0.57, "r²SCAN+rVV10": 0.76, "optB88-vdW": 0.55, "RPBE": 0.61}, {"member": "θ-CuAl₂(001)", "note": "AlH(acac)* moves an atom of the slab by 0.76 Å, so it doesn't simply lie on the face as that was cut. Al(acac)* moves an atom of the slab by 0.81 Å, so it doesn't simply lie on the face as that was cut.", "rev-vdW-DF2": 0.69, "r²SCAN+rVV10": 0.81, "optB88-vdW": 0.68, "RPBE": 0.74}, {"member": "θ-CuAl₂(101)", "rev-vdW-DF2": 0.38, "r²SCAN+rVV10": 0.19, "optB88-vdW": 0.53, "RPBE": 0.11}], "agreement": {"margin": 0.05, "all methods but RPBE": {"on_each_member's_sign": {"agree": 12, "disagree": 0, "too_close_to_tell": 8}, "on_each_pair's_order": {"agree": 146, "disagree": 5, "too_close_to_tell": 39}}, "all methods": {"on_each_member's_sign": {"agree": 12, "disagree": 1, "too_close_to_tell": 7}, "on_each_pair's_order": {"agree": 134, "disagree": 22, "too_close_to_tell": 34}}, "r²SCAN+rVV10 against rev-vdW-DF2": {"on_each_member's_sign": {"agree": 14, "disagree": 0, "too_close_to_tell": 6}, "on_each_pair's_order": {"agree": 158, "disagree": 2, "too_close_to_tell": 30}, "mean_difference": 0.0395, "mean_absolute_difference_as_percent_of_the_mean_size": 31.6, "mean_absolute_difference_in_changes_between_members_as_percent_of_their_mean_size": 30.3}, "optB88-vdW against rev-vdW-DF2": {"on_each_member's_sign": {"agree": 13, "disagree": 0, "too_close_to_tell": 7}, "on_each_pair's_order": {"agree": 154, "disagree": 0, "too_close_to_tell": 36}, "mean_difference": 0.0335, "mean_absolute_difference_as_percent_of_the_mean_size": 17.1, "mean_absolute_difference_in_changes_between_members_as_percent_of_their_mean_size": 13.2}, "RPBE against rev-vdW-DF2": {"on_each_member's_sign": {"agree": 14, "disagree": 1, "too_close_to_tell": 5}, "on_each_pair's_order": {"agree": 143, "disagree": 19, "too_close_to_tell": 28}, "mean_difference": 0.014, "mean_absolute_difference_as_percent_of_the_mean_size": 51.4, "mean_absolute_difference_in_changes_between_members_as_percent_of_their_mean_size": 59.9}}}, {"quantity": "the barrier, as the rise from the reactants to the highest of them, the top and the products, in eV", "methods_and_checks": ["Plane-wave PAW DFT. rev-vdW-DF2 made the structures and vibrations, from starts that learned potentials proposed, and r²SCAN+rVV10, optB88-vdW and RPBE are single points on those structures. optB88-vdW is close kin to rev-vdW-DF2, so their agreement shows little, and RPBE has no dispersion, so it binds large fragments too weakly. A star marks what is adsorbed. Each fragment is alone in its cell on a clean face, where a film that grows is crowded and rough. Energies are electronic, with no zero-point energy unless they say so. Against 15 barriers of small molecules on Ru, Rh, Ir and NiAl, derived from measurements (three are those of functionals that match molecular beams, one of them RPBE), the mean absolute error was 0.41 eV (46% of the mean size) in rev-vdW-DF2, 0.50 (55%) in r²SCAN+rVV10, 0.35 (39%) in optB88-vdW and 0.16 (18%) in RPBE. On average rev-vdW-DF2 put the 7 from the gas 0.56 eV (77%) too low, the 5 splittings on the surface 0.29 eV (31%) too low and the 3 recombinations 0.28 eV (22%) too high. In rev-vdW-DF2, 29 differences between them of over 0.2 eV (0.87 on average) were 58% off, and 86% had the right sign. So rev-vdW-DF2 missed our pass mark (0.2 eV and 25%, with differences under 50% off and 85% right in sign). RPBE met it. Trends between faces are barely tested. No measured case had a halogen, a precursor or a large ligand, or was on Mo or a silicide. In all 26 whole reactions that were checked against tabulated enthalpies (of metal halides, carbonyls and RuO₄), all four methods put the way from the gaseous precursor to the film too far uphill, by a mean 1.6 to 1.9 eV a molecule (47% to 57% of the mean size). Their spread doesn't show this error, and how it's shared among the steps is unknown."]}]}